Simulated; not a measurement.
{"formula": "KLi2AcBi2", "space_group": "P-3m1", "property": "refractive index and optical absorption", "method": {"name": "r²SCAN with spin–orbit coupling, by independent particles, with the shift that would give HSE06's gap without the coupling, and without excitons, local fields or phonons", "program": "dft", "known_error": "In our tests it missed 15 measured gaps of compounds of Tl, Pb or Bi by 0.4 eV on average, mostly too low, and eight refractive indices were 4% too high."}, "notes": ["Each transition is smeared by 0.1 eV, which limits how well an onset is placed.", "The remaining notes are on the crystal's structure and ground state.", "Without spin–orbit coupling, the gap in r²SCAN+rVV10 of a compound of Pb, Bi or Po can be far wider than the real one, as it is in PbTe and Bi₂Te₃.", "With spin–orbit coupling a gap in r²SCAN+rVV10 is usually too narrow, so it needn't be nearer the real one than the gap without."], "structure": {"cell": {"a": 4.893, "c": 9.051}, "sites": [["K", "1a", 0, 0, 0], ["Li", "2d", "1/3", "2/3", 0.237], ["Ac", "1b", 0, 0, 0.5], ["Bi", "2d", "1/3", "2/3", 0.7263]], "relaxed_in": "r²SCAN+rVV10", "starting_structure": "a calculated one from the Alexandria database"}, "values": {"refractive_index_at_long_wavelengths": 3.4, "electronic_permittivity": 11.5, "refractive_index_at_589_nm": 3.2, "refractive_index_at_589_nm_by_polarisation": {"across c": 3.21, "along c": 3.2}, "birefringence_at_long_wavelengths": 0.064, "birefringence_at_589_nm": 0.014, "abbe_number": null, "onset_of_direct_absorption_at_1_per_μm_eV": 1.0, "onset_above_band_gap_eV": 0.5, "onset_of_direct_absorption_at_10_per_μm_eV": 1.26, "direct_absorption_at_589_nm_per_μm": 32, "efficiency_of_an_ideal_solar_cell_0.5_μm_thick_by_direct_absorption_percent": 10.7}, "ground_state": {"method": "r²SCAN+rVV10", "program": "dft", "energy_above_hull_meV_per_atom": 0, "magnetic_order": "none"}, "notes_on_the_results": {"notes": ["Every transition is moved down by 0.01 eV, which without the coupling would make the least direct gap 1.39 eV, as in HSE06. The coupling narrows r²SCAN's least direct gap by 0.56 eV, to 0.83 eV, which the shift makes 0.83 eV. It narrows r²SCAN's band gap by 0.55 eV, and the same change turns the 1.05 eV in HSE06 into 0.50 eV.", "Some polarisation reaches 1 per μm at 0.95 eV, and at 1.06 eV all of them do, a spread of 0.12 eV. By axis, it is first reached at 1.06 eV across c and 0.95 eV along c.", "Up to 8 eV, the mean ε₂, smoothed by 0.1 eV, has peaks of 11 at 1.6 eV and 11 at 3.4 eV.", "Light of 589 nm lies above the direct gap, so the index there is the real part of a complex one, which we haven't tested and which can change fast with the wavelength. The mean index doesn't rise from 656 nm to 486, where it is 3.26 and 2.86, so it has no Abbe number.", "Sunlight (AM1.5G) offers 66.7 mA/cm² above the band gap of 0.50 eV, of which a film 500 nm thick on a mirror, with no reflection at its front, absorbs 49.2 by direct transitions. With only the radiative loss of a perfect absorber with that gap, a film's efficiency would be 10.7%. With so indirect a gap a real film also absorbs with a phonon's help, as silicon does, and could be far more efficient.", "Without the coupling, by the same functional and shift, absorption would reach 1 per μm at 1.43 eV, which is 0.38 eV above its band gap of 1.05 eV; at 589 nm the absorption would be 51 per μm and the index 3.93; a film's efficiency would be 22.0%."]}, "run_times": {"this_property": ["r²SCAN single point, 2 runs (6 atoms): 6 s (75 k-points) and 13 s (243 k-points) on 4 vCPUs (Intel Xeon).", "r²SCAN single point with band energies, 2 runs (6 atoms, 196 k-points): 15 s (bands at 26 k-points) and 46 s (bands at 111 k-points) on 4 vCPUs (Intel Xeon).", "HSE06 single point with band energies (6 atoms, 108 k-points, bands at 3 k-points): 52 s on 16 vCPUs (Intel Xeon).", "r²SCAN+SOC single point with band energies (6 atoms, 108 k-points, with a search for the band edges over many further k-points): 86 s on 16 vCPUs (Intel Xeon).", "r²SCAN+SOC single point with independent-particle optics (6 atoms, 196 k-points, 12,544-point k-mesh for the optics, 92 empty bands): 25 min on 32 vCPUs (Intel Xeon).", "r²SCAN single point with independent-particle optics (6 atoms, 196 k-points, 12,544-point k-mesh for the optics, 46 empty bands): 4.5 min on 16 vCPUs (Intel Xeon).", "r²SCAN single point with independent-particle optics (6 atoms, 196 k-points, 46 empty bands, k·p interpolation between the k-points): 8.8 min on 4 vCPUs (Intel Xeon).", "Together these used 16 vCPU-hours."]}}